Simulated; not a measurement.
{"formula": "MgCoRhSn", "space_group": "F-43m", "property": "band gap", "method": {"name": "HSE06, without phonons or spin–orbit coupling", "program": "dft", "known_error": "In our tests HSE06 closed several narrow gaps, of up to 0.3 eV, and an optical one of 0.75 eV. A zero can also be false where the real crystal has a lower symmetry."}, "notes": ["The remaining notes are on the crystal's structure and ground state.", "r²SCAN puts the magnetic metals Cr, Fe and Co too low in energy beside many of their compounds, so one that has been made can seem unstable, most of all where that element is among its competing phases.", "r²SCAN can give a metal moments that are too large, or that the real one lacks, and can choose the wrong order."], "caution": "The crystal's structure or ground state is in some doubt; see the notes after the results.", "values": {"band_gap_eV": 0.0}, "structure": {"cell": {"a": 6.231}, "sites": [["Mg", "4a", 0, 0, 0], ["Co", "4c", 0.25, 0.25, 0.25], ["Rh", "4d", 0.75, 0.75, 0.75], ["Sn", "4b", 0.5, 0.5, 0.5]], "relaxed_in": "r²SCAN", "starting_structure": "a calculated one from the Open Quantum Materials Database"}, "ground_state": {"method": "r²SCAN", "program": "dft", "energy_above_hull_meV_per_atom": 60, "band_gap_eV": 0.0, "band_gap_with_spin_orbit_eV": 0.0, "magnetic_order": "antiferromagnetic"}, "notes_on_the_results": {"notes": ["The remaining notes are on the crystal's structure and ground state.", "In its magnetic order, a distortion strains the crystal by up to 1.4%, which is averaged out in the structure that is given."]}, "run_times": {"this_property": ["HSE06 single point with band energies (16 atoms, 75 k-points, bands at 10 k-points, spin-polarised): 2.3 min on 16 vCPUs (AMD EPYC).", "HSE06 single point (16 atoms, 75 k-points, spin-polarised): 84 s on 16 vCPUs (AMD EPYC).", "Together these used 60 vCPU-minutes."]}}